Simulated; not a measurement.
{"formula": "Ca3Pd9GeB2", "space_group": "P-3m1", "property": "orbital make-up of the electronic states", "method": {"name": "r²SCAN, with Löwdin's projections of the states", "program": "our DFT code", "known_error": "In our tests on 61 crystals, our DFT code and VASP agreed within 0.05 eV on a centre and 1 point on a share nine times in ten, but another choice of orbitals often changes a share by 10 to 60% of itself, and typically moves a centre by 0.1 eV, or by 0.3 for an early metal's d and 0.7 for a metal's p."}, "notes": ["Our DFT code projects the states on free atoms' orbitals, made orthogonal by Löwdin's method, and our own script averages over energy, so counts and shares are approximate.", "A shell's centre is the mean energy of the middle 80% of its filled states, over all its element's atoms, and its marks are the means around their 10% and 90% points. Its count includes its share of the bonds, so a formally empty shell has one too.", "Energies are from the Fermi level, and states are counted down to −12 eV, or −17 for Ge 4s, Ge 4p and B 2p. A shell may have gaps between its marks, so its centre is a mean and needn't be a level. Weight in a distant band can pull a mark far out, and the centre too.", "Densities of states are of both spins, and are converged to about 5%, except beside narrow peaks and in dips. Those at the Fermi level are averaged over about 0.1 eV, so beside a steep edge they take in its tail.", "The rest of the states lies in shells that aren't named, such as most elements' outer s, or in no orbital, as between the atoms. Most metals' empty p shells aren't projected on, so their neighbours' counts and shares take in part of that weight.", "The empty d shell of Ca is projected on for the shares, and not for the counts.", "The d shell of Ca is wide enough to take in part of the neighbours' states, so its weight at the Fermi level can be too high."], "structure": {"cell": {"a": 5.805, "c": 8.743}, "sites": [["Ca", "1a", 0, 0, 0], ["Ca", "2d", "1/3", "2/3", 0.3779], ["Pd", "3e", 0.5, 0, 0], ["Pd", "6i", 0.1638, 0.8362, 0.7172], ["Ge", "1b", 0, 0, 0.5], ["B", "2d", "1/3", "2/3", 0.8505]], "relaxed_in": "r²SCAN", "starting_structure": "a calculated one from the Alexandria database"}, "values": {"filled_shells": {"Pd 4d": {"electrons_per_atom": 9.4, "centre_eV": -3.26, "lower_mark_eV": -5.2, "upper_mark_eV": -1.8}, "Ge 4s": {"electrons_per_atom": 1.4, "centre_eV": -9.31, "lower_mark_eV": -10.3, "upper_mark_eV": -4.3}, "Ge 4p": {"electrons_per_atom": 3.2, "centre_eV": -3.22, "lower_mark_eV": -5.7, "upper_mark_eV": -0.5}, "B 2p": {"electrons_per_atom": 2.5, "centre_eV": -4.44, "lower_mark_eV": -6.4, "upper_mark_eV": -0.7}}, "states_at_the_fermi_level_per_eV_per_atom": 0.35, "mean_states_per_eV_per_atom_in_ranges_from_the_fermi_level": {"−1.5 to 0 eV": 0.35, "−0.3 to 0 eV": 0.3, "0 to 0.3 eV": 0.36, "0 to 1.5 eV": 0.36}, "shares_at_the_fermi_level_percent": {"Pd 4d": 33, "Ge 4p": 15, "B 2p": 15, "Ca 3d": 9, "the rest": 26}, "states_at_the_fermi_level_per_eV_per_atom_of_its_element": {"Ca 3d": 0.17, "Pd 4d": 0.19, "Ge 4s": 0.023, "Ge 4p": 0.8, "B 2p": 0.39}}, "ground_state": {"method": "r²SCAN", "program": "our DFT code", "energy_above_hull_meV_per_atom": 71, "magnetic_order": "none"}, "notes_on_the_results": {"notes": ["Within 1.5 eV of the Fermi level the density of states, per eV and atom and averaged over about 0.1 eV, is highest (0.90) at the lower end of that range. Within 1.5 eV of the Fermi level it is lowest (0.20) at −1.00 eV."]}, "run_times": {"this_property": ["Our DFT code, r²SCAN single point with density of states, 2 runs (15 atoms, 196 k-points, 1,352-point k-mesh for the density of states): 30 to 37 s each on 16 vCPUs (Intel Xeon).", "Of these, the runs added for the analysis of the shells (methods run: r²SCAN) used 9.9 vCPU-minutes.", "Of these, the runs added for the analysis of the Fermi level (methods run: r²SCAN) used 8.0 vCPU-minutes.", "A calculation may also rest on runs that weren't added for it."]}}